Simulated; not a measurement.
{"property": "XPS core-level shifts at a defect", "host": "4H-SiC", "formula": "SiC", "space_group": "P6_3mc", "defect": "Al on a site of Si next to vanadium (V, which isn't a vacancy) on a site of Si", "symbol": "Al_Si–V_Si(0)", "charge": 0, "series": ["Core-level shifts of Al in 4H-SiC", "Core-level shifts of V in 4H-SiC", "Core-level shifts of the host's atoms around a guest on a site of Si next to vanadium (V, which isn't a vacancy) on a site of Si in 4H-SiC"], "method": "Every value is calculated by DFT, and not measured, in the plane-wave PAW program VASP 6.6.1. The cell has 160 sites, on a lattice from r²SCAN in our DFT code, with one mean-value k-point, a cutoff of 410 eV and the PAW files Al_GW, C, Si_GW and V_sv. The start is the lowest state of this charge in an earlier search of many sites, shapes and spins, in r²SCAN and HSE06. Its relaxation is in the meta-GGA r²SCAN, as a closed shell. That state's bonds, charges and core levels are used to choose at most three atoms, within 5.5 Å of the defect. On that structure, r²SCAN, the screened hybrid HSE06 and the GGA PBEsol give each one's binding energy as the difference of two total energies (ΔSCF), without and with a whole core hole. Its electron leaves the cell, the valence electrons relax, and the atoms and the other core electrons are held. The hole has no spin, and there is no spin–orbit coupling. Such an energy holds a constant of the PAW file, so only its shift is given, from a reference in the same supercell. Our own code aligns each cell with the perfect one by its far atoms' core levels, and takes out the potential of a charged defect's images, as Kumagai and Oba's point charges (Phys. Rev. B 89, 195205) in the crystal's calculated static permittivity. Bader charges are from critic2, with the smooth valence density summed in the whole density's basins, so they can differ from all-electron ones. The warm-ups start from neutral atoms' density, which in a charged cell draws a harmless warning from VASP's mixer (BRMIX).", "definitions": "A positive shift is to a higher binding energy. It's that between two peaks of one sample, with one Fermi level, in the limit of few defects. A defect that moves the Fermi level also moves all the peaks together, which isn't counted. A charged defect's own potential is counted, with no screening by free carriers or by a nearby defect of the other sign. The initial-state part is from the Kohn–Sham core level in the ground state, and the screening part is the rest, which is negative where the electrons screen the hole better than at the reference. The final state is the one that an SCF with a closed shell reached, and there are no satellites, widths or intensities. Few atoms lie beside a dilute defect, so a shift doesn't show that its peak could be seen. A small v is a vacancy.", "lab_check": "This method missed its lab check, whose mark was a mean miss of 25%. On 36 shifts of a host's atom with one or two known bonds changed, r²SCAN's mean miss was 0.63 eV, or 56% of the measured shifts' mean size (59% in HSE06 and 52% in PBEsol). Of the 34 that were measured at 0.3 eV or more, it gave 33 the right sign and 1 almost no shift, but it gave the smaller shift of Si–H in silicon the wrong sign. All are lines of O, C, Si, Ge or As, so no metal's line was checked, and none was measured at a lone defect in a bulk crystal. They are of the same bond at a surface, at an interface or in a film, where its strain, screening and charge differ. Our shift was too large in 13 of the 14 where our defect was charged (mostly O–H), and too small in 15 of the 22 where it was neutral. On 6 shifts between two forms of a guest, mostly in heavily doped or implanted samples, r²SCAN's mean miss was 2.55 eV (89%), with every sign right. Most of that miss is from two shifts in SiO₂ between forms of opposite charge, which it made about 2.5 times too large.", "known_error": "In our tests in r²SCAN, a cell about twice as large moved 35 shifts at 16 charged defects by a mean 0.02 eV (1.5% of their mean size) and at most 0.08, and 12 shifts at 6 neutral ones by a mean 0.04 eV (6%) and at most 0.15, at a deep defect in silicon. A cutoff of 600 eV with harder PAW files for the light elements moved 20 shifts by a mean 0.01 eV (0.7%). Like atoms' core levels in the perfect cells differ by up to 0.04 eV, and mostly by under 0.01, so a shift of under 0.1 eV means little. Searching 61 defects again, with three times the random moves, found a lower state at 7 of their 183 stable charges (4%).", "notes": ["In our tests on a few gas molecules, the frozen core of this PAW file for Al put two Al 2p shifts a mean 0.15 eV (12%) off all-electron ΔSCF's in PySCF."], "lines": [{"line": "Al 2p", "atom": "Al1", "which": "the defect's own Al", "neighbours_in_r²SCAN": "4 C at 1.96 to 2.03 Å", "Bader_charge_in_r²SCAN_e": 2.29, "against": "the line of Al_Si(-1) in the same crystal", "shift_eV": {"r²SCAN": 0.6, "HSE06": 0.62, "PBEsol": 0.59}, "agreement_between_methods": "The three methods agree on the sign. They span 0.03 eV, or 5% of their mean size.", "parts_in_r²SCAN_eV": {"initial_state": 0.66, "screening": -0.06}, "alignment_and_images_included_in_r²SCAN_eV": 0.34, "reference_sites_in_r²SCAN": [{"neighbours": "4 C at 1.97 to 1.98 Å", "Bader_charge_e": 2.29}]}, {"line": "V 2p", "atom": "V2", "which": "the defect's own V", "neighbours_in_r²SCAN": "4 C at 1.88 to 1.94 Å", "Bader_charge_in_r²SCAN_e": 1.62, "against": "the line of V_Si(+1) in the same crystal", "note": "With the hole in the reference the lowest empty level lies only 0.17 eV in PBEsol above the highest filled one, at this k-point. So some charge may have fallen towards that hole, or another final state may lie close by, and this shift is less sure.", "shift_eV": {"r²SCAN": -0.47, "HSE06": -0.46, "PBEsol": -0.47}, "agreement_between_methods": "The three methods agree on the sign. They span 0.01 eV, or 2% of their mean size.", "parts_in_r²SCAN_eV": {"initial_state": -0.46, "screening": -0.01}, "alignment_and_images_included_in_r²SCAN_eV": -0.35, "reference_sites_in_r²SCAN": [{"neighbours": "4 C at 1.91 to 1.92 Å", "Bader_charge_e": 1.62}]}, {"line": "C 1s", "atom": "C3", "which": "the C whose bonds the defect changes most, or one of several such, which is on or near a site of its own, 1.9 Å from the nearest part of the defect", "neighbours_in_r²SCAN": "1 V at 1.88 Å, 2 Si at 1.88 Å and 1 Al at 2.03 Å", "Bader_charge_in_r²SCAN_e": -2.29, "against": "the line of C on the same kind of site in the perfect crystal", "shift_eV": {"r²SCAN": -0.34, "HSE06": -0.28, "PBEsol": -0.31}, "shift_from_the_mean_line_of_all_its_sites_eV": {"r²SCAN": -0.32, "HSE06": -0.26, "PBEsol": -0.29}, "agreement_between_methods": "The three methods agree on the sign. They span 0.06 eV, or 19% of their mean size.", "parts_in_r²SCAN_eV": {"initial_state": -0.02, "screening": -0.32}, "alignment_and_images_included_in_r²SCAN_eV": -0.01, "reference_sites_in_r²SCAN": [{"share": 0.5, "neighbours": "4 Si at 1.88 to 1.90 Å", "Bader_charge_e": -2.73, "shift_from_the_mean_eV": -0.03}, {"is_this_atom's": true, "share": 0.5, "neighbours": "4 Si at 1.89 Å", "Bader_charge_e": -2.73, "shift_from_the_mean_eV": 0.03}]}], "structure_in_r²SCAN": {"shape": "One Al lies on a 4-fold site of Si, with 4 C at 1.96 to 2.03 Å. One V lies on a 4-fold site of Si, with 4 C at 1.88 to 1.94 Å. Those two atoms are 3.12 Å apart. The site of Si that holds Al is of kind 2 of 2, which has 4 C at 1.89 to 1.90 Å in the perfect crystal. The site of Si that holds V is of kind 1 of 2, which has 4 C at 1.88 to 1.89 Å in the perfect crystal.", "largest_force_eV_per_Å": 0.03, "triplet_above_the_closed_shell_at_this_structure_and_k_point_eV": 1.68, "nearest_and_most_shifted_atoms": {"columns": "atom, x, y and z (Å from the defect's middle), Bader charge (e), and initial-state shift (eV; Al 2p, C 1s, Si 2p and V 2p) from its own site in the perfect crystal, or for one of the defect's own atoms from its reference", "rows": ["Al1 0.779 0.449 1.273 +2.29 +0.66", "V2 -0.779 -0.449 -1.273 +1.62 -0.46", "C3 -0.876 -0.507 0.601 -2.29 -0.02", "C4 0.807 -1.371 -1.876 -2.36 +0.27", "C5 -0.785 1.387 -1.876 -2.36 +0.27", "C6 -2.373 -1.368 -1.880 -2.37 +0.29", "C7 2.370 -0.494 0.623 -2.79 -0.70", "C8 0.756 2.299 0.623 -2.79 -0.69", "C9 0.750 0.432 3.250 -2.77 -0.63", "Si10 2.288 3.112 1.275 +2.73 -0.17", "Si11 3.840 0.424 1.276 +2.73 -0.18", "Si12 2.336 -0.446 -1.219 +2.74 +0.00", "Si13 -0.782 1.338 -3.774 +2.73 +0.19", "Si14 0.767 -1.345 -3.774 +2.73 +0.19", "Si15 0.779 2.247 -1.220 +2.74 +0.00", "Si16 -2.330 -1.345 -3.776 +2.73 +0.17", "C17 -0.781 -0.450 -4.380 -2.73 +0.20"]}, "references": {"Al_Si(-1)": "One Al lies on a 4-fold site of Si, with 4 C at 1.97 to 1.98 Å. The site of Si that holds Al is of kind 2 of 2, which has 4 C at 1.89 to 1.90 Å in the perfect crystal.", "V_Si(+1)": "One V lies on a 4-fold site of Si, with 4 C at 1.91 to 1.92 Å. The site of Si that holds V is of kind 2 of 2, which has 4 C at 1.89 to 1.90 Å in the perfect crystal."}, "primitive_cell_Å": ["3.0779 0.0000 0.0000", "-1.5390 2.6655 0.0000", "0.0000 0.0000 10.0772"], "supercell_matrix": [[0, 4, 0], [2, -1, -1], [-5, -2, 0]], "nearest_image_Å": 12.3}, "run_times": ["r²SCAN relaxation in VASP, with core levels and a triplet's single point, 3 runs (160 atoms): 237 to 589 s each on 16 vCPUs (AMD EPYC, Intel Xeon).", "r²SCAN relaxation of the perfect cell in VASP, with core levels and Bader charges (160 atoms): 369 s on 16 vCPUs (AMD EPYC).", "r²SCAN single point in VASP, and its Bader charges in critic2, 4 runs (160 atoms): 160 to 369 s each on 16 vCPUs (AMD EPYC, Intel Xeon).", "r²SCAN single points without a core hole and with each, in VASP, from a semilocal warm-up, 4 runs (160 atoms): 347 to 1,704 s each on 16 vCPUs (AMD EPYC, Intel Xeon).", "HSE06 single point without a core hole, in VASP, from a semilocal warm-up, 4 runs (160 atoms): 604 to 800 s each on 16 vCPUs (AMD EPYC).", "HSE06 single point with a core hole, in VASP, from a semilocal warm-up, 7 runs (160 atoms): 545 to 5,241 s each on 16 vCPUs (AMD EPYC, Intel Xeon).", "PBEsol single points without a core hole and with each, in VASP, from a semilocal warm-up, 4 runs (160 atoms): 165 to 975 s each on 16 vCPUs (AMD EPYC, Intel Xeon).", "PBEsol single point without a core hole, in VASP, from a semilocal warm-up (160 atoms): 72 s on 16 vCPUs (AMD EPYC)."]}